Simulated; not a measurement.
{"material": "amorphous SiO₂/largely crystalline HfO₂ with an oxide layer of 75% Ca and 25% La", "family": "dipole layers between amorphous silica and largely crystalline hafnia", "design": {"dopant": "La", "codopant": "Ca", "share": 75}, "added_cations_1e14_per_cm2": {"Ca": 5.44, "La": 1.81}, "method": "Learned potentials made this structure. NEP89 quenched the two films, and PET-MAD relaxed them, and then, with every mass set to 25 u, melted the middle of the stack at 5000 K, held it at 3200 K for 4.5 ps, cooled it to 1400 K in 9 ps and then to 100 K, and relaxed it. r²SCAN at 500 eV (PAW, Γ point, dipole correction) then relaxed it for up to 12 steps, towards 0.12 eV/Å. Atoms tagged 0 stayed where the potentials put them, and those tagged 2 moved as one body. The undoped stacks' and crystalline oxides' values were calculated beforehand in the DFT code, with the same PAW files. A threshold shift is the vacuum step of a blank, which is the same stack with a layer of HfO₂, less this stack's.", "check_against_measurements": "This method missed its check: for six elements, differences between mean shifts were 0.32 V off, where 0.25 was allowed and predicting no change gives 0.44. That supports a large change's direction, and not its size. The other quantities are unchecked. No measured shift was compared for Ca.", "limits": "There is no silicon channel, gate metal or fixed charge, and the layer was put at the interface by hand. The potentials have no explicit long-range electrostatics. PET-MAD's energies favour large dipoles more than r²SCAN's do, so it probably exaggerates differences between layers. The slab's free faces can set its gap. The melt's height is fixed by an assumed volume for each oxide, which the added thickness mostly repeats.", "note": "This is one small glass. Its step scatters from glass to glass by 0.6 to 1.2 V, depending on the layer, so only the mean of many is a prediction. A state's shares are as the DFT code divides it among the atoms, and another division would give other shares.", "zero_of_the_shifts": "The blank only adds HfO₂ to HfO₂, which should shift nothing, yet its vacuum step lies 0.26 ± 0.05 V from that of the stack with no layer, for an unknown cause. So the zero of these shifts is unsure by about that much, and those from the blank were mostly more negative than the measured ones.", "threshold_shift_of_all_cells_V": {"mean": -0.811, "standard_error": 0.077, "cells": 128, "mean_from_the_stack_with_no_layer": -0.547}, "r2SCAN": {"vacuum_step_hafnia_less_silica_eV": -1.337, "slab_gap_eV": 3.464, "highest_filled_state_shares": {"O": 0.94, "Si": 0.04, "Hf": 0.0, "Ca": 0.03, "La": 0.0}, "lowest_empty_state_shares": {"O": 0.41, "Si": 0.0, "Hf": 0.59, "Ca": 0.0, "La": 0.0}, "threshold_shift_V": -0.052, "largest_force_left_eV_per_angstrom": 0.12, "dopants": {"Ca": {"effective_coordination_number": 5.01, "oxygen_bond_angstrom": 2.345, "share_of_its_oxygens_on_Si": 0.56, "share_of_its_oxygens_on_Hf": 0.52}, "La": {"effective_coordination_number": 4.89, "oxygen_bond_angstrom": 2.374, "share_of_its_oxygens_on_Si": 0.78, "share_of_its_oxygens_on_Hf": 0.22}}, "Si_O_Si_bridges": 39, "oxygens_on_one_Si": 17, "O_O_bonds": 0}, "structure_from_the_learned_potentials": {"cell_angstrom": [10.5, 10.5, 29.0], "elements": "O O O Si O O Si Si O O O O O O Si O O Si Si O O O Si O O Si Si Si Si O O O Si Si O O O O O O O O O Si O Si O O O O O O Si Si Si O Si O Si O Si O O Si O Si Si O O O O O O O Hf O O O Hf O O O Hf O O O O Hf Hf Hf O Hf Hf Hf O Hf Hf O Hf O Hf Hf O O O Hf Hf O O O O O Hf O O O Hf O O O Hf Hf O Hf O Hf Hf O O O O O O O O O Hf O O O O O O O Ca O Ca La Ca Ca Ca O O Ca La O O O O O O", "tags": "00101011101100111000011000001111010101111000110011001100011111110000110021212221121112122211212111211121221221111212221222212111111222112222121211111111111111111", "positions_angstrom": [[1.993, 1.491, 8.961], [4.124, 2.274, 7.564], [4.914, 7.025, 12.543], [9.264, 4.665, 6.04], [0.004, 4.027, 11.707], [5.684, 2.677, 5.533], [5.199, 9.092, 9.216], [3.315, 3.478, 11.577], [7.727, 1.075, 10.125], [8.797, 4.752, 7.595], [7.12, 10.331, 12.638], [0.809, 5.7, 9.695], [2.145, 7.383, 8.025], [10.11, 0.345, 8.717], [3.012, 4.79, 15.379], [0.144, 9.122, 12.67], [3.491, 3.322, 9.933], [0.971, 0.713, 7.954], [4.201, 2.12, 5.959], [4.209, 0.537, 5.597], [8.827, 8.846, 6.05], [2.944, 3.339, 14.629], [8.652, 0.012, 9.276], [0.707, 1.694, 6.671], [6.186, 9.282, 6.029], [2.077, 8.446, 6.792], [9.853, 7.606, 6.36], [4.667, 9.713, 6.417], [2.523, 1.893, 13.917], [8.404, 9.354, 10.439], [2.926, 5.944, 14.168], [6.638, 4.688, 9.118], [0.854, 7.152, 8.989], [8.039, 5.114, 14.132], [7.365, 2.613, 7.664], [7.116, 6.43, 14.304], [4.688, 10.034, 8.006], [2.449, 7.922, 12.407], [0.388, 6.535, 12.144], [0.918, 8.248, 10.2], [1.217, 1.172, 14.53], [10.065, 7.369, 7.986], [2.804, 2.816, 5.386], [7.881, 3.848, 8.582], [5.697, 9.925, 10.474], [8.017, 3.126, 16.529], [1.689, 9.894, 7.396], [1.978, 3.761, 7.663], [8.057, 4.548, 12.578], [4.744, 3.723, 12.228], [3.549, 8.567, 6.116], [7.71, 10.076, 8.053], [3.57, 7.247, 13.379], [0.906, 5.248, 11.258], [2.926, 2.761, 8.532], [8.186, 3.61, 5.367], [1.425, 3.113, 6.277], [5.084, 7.572, 9.292], [8.962, 3.496, 11.598], [8.913, 2.099, 12.355], [7.184, 10.34, 11.071], [7.432, 3.862, 15.177], [2.457, 2.287, 12.31], [0.942, 8.071, 11.82], [9.304, 6.249, 5.624], [7.235, 2.443, 6.042], [7.643, 9.903, 6.442], [7.726, 0.898, 5.751], [8.721, 3.499, 9.985], [2.442, 4.888, 11.605], [0.268, 4.088, 5.707], [0.856, 7.983, 5.808], [8.309, 4.888, 23.58], [6.668, 6.506, 17.829], [1.765, 3.136, 23.204], [9.448, 4.854, 19.928], [8.307, 1.389, 23.576], [0.294, 10.137, 21.819], [9.68, 8.386, 22.106], [4.272, 1.313, 19.909], [8.229, 9.514, 14.926], [0.292, 3.138, 21.817], [5.418, 8.283, 18.213], [9.091, 9.836, 17.766], [1.65, 4.95, 19.644], [3.017, 10.144, 21.621], [4.151, 6.729, 18.021], [1.766, 10.137, 23.207], [1.766, 6.635, 23.2], [7.017, 6.636, 23.208], [5.928, 1.184, 16.077], [2.644, 3.094, 19.494], [4.432, 8.388, 22.103], [2.734, 10.155, 19.468], [3.06, 8.388, 23.573], [7.516, 10.478, 16.466], [8.049, 6.579, 19.441], [6.314, 8.813, 16.483], [7.013, 3.136, 23.205], [3.865, 8.333, 14.562], [8.203, 3.376, 19.496], [0.507, 4.993, 17.912], [0.617, 1.387, 23.633], [6.848, 4.818, 19.64], [3.06, 4.886, 23.571], [9.68, 1.387, 22.105], [8.206, 9.981, 19.594], [5.869, 8.39, 23.633], [5.542, 3.135, 21.815], [4.114, 10.093, 17.797], [9.05, 1.443, 19.791], [8.685, 1.696, 16.131], [5.125, 1.373, 17.956], [3.018, 6.638, 21.617], [1.642, 8.465, 19.752], [5.544, 6.638, 21.818], [4.427, 1.386, 22.105], [0.619, 4.889, 23.63], [9.418, 6.613, 17.968], [8.268, 10.137, 21.622], [7.015, 10.137, 23.205], [9.678, 4.887, 22.106], [8.31, 8.387, 23.578], [5.23, 4.958, 18.12], [0.619, 8.384, 23.631], [2.759, 6.729, 19.543], [0.289, 8.399, 18.014], [0.188, 8.224, 16.036], [9.449, 8.363, 19.939], [1.663, 1.333, 19.742], [6.733, 0.308, 18.505], [8.266, 6.637, 21.622], [0.294, 6.636, 21.811], [5.868, 4.886, 23.63], [6.922, 8.348, 19.571], [6.825, 3.061, 17.727], [4.431, 4.886, 22.101], [5.866, 1.386, 23.631], [3.013, 3.132, 21.618], [3.059, 1.388, 23.581], [4.177, 4.939, 19.895], [8.264, 3.14, 21.621], [1.48, 10.055, 17.727], [5.546, 10.138, 21.812], [5.298, 2.753, 14.32], [1.591, 5.043, 16.119], [8.381, 7.316, 16.073], [9.622, 0.421, 13.614], [0.716, 6.649, 14.602], [0.122, 1.338, 17.91], [2.647, 9.93, 15.646], [9.145, 3.782, 17.546], [4.449, 4.816, 16.121], [5.434, 5.587, 10.619], [6.151, 8.55, 13.926], [4.197, 8.448, 19.95], [4.113, 3.108, 18.04], [1.491, 6.774, 17.955], [9.403, 5.506, 14.869], [1.289, 3.16, 17.97], [3.791, 0.974, 14.281]]}, "structure_after_r2SCAN": {"cell_angstrom": [10.5, 10.5, 29.0], "elements": "O O O Si O O Si Si O O O O O O Si O O Si Si O O O Si O O Si Si Si Si O O O Si Si O O O O O O O O O Si O Si O O O O O O Si Si Si O Si O Si O Si O O Si O Si Si O O O O O O O Hf O O O Hf O O O Hf O O O O Hf Hf Hf O Hf Hf Hf O Hf Hf O Hf O Hf Hf O O O Hf Hf O O O O O Hf O O O Hf O O O Hf Hf O Hf O Hf Hf O O O O O O O O O Hf O O O O O O O Ca O Ca La Ca Ca Ca O O Ca La O O O O O O", "tags": "00101011101100111000011000001111010101111000110011001100011111110000110021212221121112122211212111211121221221111212221222212111111222112222121211111111111111111", "positions_angstrom": [[1.993, 1.491, 8.961], [4.124, 2.274, 7.564], [5.41, 7.329, 12.295], [9.264, 4.665, 6.04], [0.218, 4.13, 11.709], [5.684, 2.677, 5.533], [5.337, 9.186, 9.198], [3.532, 3.622, 11.488], [7.69, 1.344, 9.919], [8.797, 4.752, 7.595], [6.794, 11.065, 12.537], [0.848, 5.727, 9.709], [2.145, 7.383, 8.025], [10.11, 0.345, 8.717], [3.626, 5.147, 15.123], [0.749, 9.379, 12.577], [3.535, 3.307, 9.891], [0.971, 0.713, 7.954], [4.201, 2.12, 5.959], [4.209, 0.537, 5.597], [8.827, 8.846, 6.05], [3.623, 3.604, 14.593], [8.619, 0.142, 9.262], [0.707, 1.694, 6.671], [6.186, 9.282, 6.029], [2.077, 8.446, 6.792], [9.853, 7.606, 6.36], [4.667, 9.713, 6.417], [3.026, 2.211, 13.976], [8.344, 9.719, 10.624], [3.443, 6.148, 13.796], [6.632, 4.644, 9.105], [0.854, 7.152, 8.989], [8.477, 5.558, 13.907], [7.365, 2.613, 7.664], [7.609, 6.906, 14.075], [4.688, 10.034, 8.006], [2.905, 8.009, 11.933], [0.74, 6.722, 12.12], [0.926, 8.341, 10.099], [1.697, 1.599, 14.7], [10.065, 7.369, 7.986], [2.804, 2.816, 5.386], [7.881, 3.848, 8.582], [5.701, 10.129, 10.417], [8.612, 3.562, 16.203], [1.689, 9.894, 7.396], [1.978, 3.761, 7.663], [8.327, 4.933, 12.373], [5.02, 3.858, 11.983], [3.549, 8.567, 6.116], [7.71, 10.076, 8.053], [4.007, 7.487, 13.03], [1.118, 5.367, 11.268], [2.926, 2.761, 8.532], [8.186, 3.61, 5.367], [1.425, 3.113, 6.277], [5.426, 7.664, 9.237], [9.132, 3.727, 11.524], [8.942, 2.359, 12.332], [7.085, 10.794, 11.022], [7.936, 4.312, 14.928], [2.69, 2.527, 12.383], [1.313, 8.226, 11.668], [9.304, 6.249, 5.624], [7.235, 2.443, 6.042], [7.643, 9.903, 6.442], [7.726, 0.898, 5.751], [8.865, 3.642, 9.93], [2.672, 5.027, 11.497], [0.268, 4.088, 5.707], [0.856, 7.983, 5.808], [9.009, 5.384, 23.189], [7.307, 7.018, 17.472], [2.465, 3.631, 22.813], [10.147, 5.332, 19.525], [9.007, 1.885, 23.185], [0.994, 10.632, 21.428], [10.38, 8.881, 21.714], [4.954, 1.807, 19.519], [8.784, 10.045, 14.428], [0.992, 3.633, 21.426], [6.081, 8.814, 17.879], [9.682, 10.256, 17.335], [2.338, 5.427, 19.322], [3.717, 10.639, 21.23], [4.804, 7.276, 17.667], [2.466, 10.632, 22.815], [2.466, 7.131, 22.809], [7.717, 7.132, 22.817], [6.56, 1.627, 15.677], [3.308, 3.551, 19.13], [5.132, 8.884, 21.711], [3.383, 10.634, 19.108], [3.76, 8.884, 23.181], [8.13, 10.934, 16.054], [8.684, 7.054, 19.061], [6.924, 9.263, 16.072], [7.713, 3.631, 22.814], [4.181, 8.597, 14.198], [8.869, 3.843, 19.117], [1.114, 5.45, 17.67], [1.317, 1.883, 23.241], [7.535, 5.302, 19.252], [3.76, 5.381, 23.179], [10.38, 1.882, 21.714], [8.85, 10.48, 19.186], [6.569, 8.886, 23.242], [6.242, 3.631, 21.423], [4.723, 10.554, 17.42], [9.686, 1.913, 19.358], [9.304, 2.15, 15.764], [5.739, 1.847, 17.537], [3.718, 7.134, 21.225], [2.303, 8.928, 19.422], [6.244, 7.134, 21.427], [5.127, 1.881, 21.714], [1.319, 5.385, 23.239], [10.044, 7.1, 17.583], [8.968, 10.632, 21.23], [7.715, 10.632, 22.813], [10.378, 5.382, 21.714], [9.01, 8.882, 23.187], [5.864, 5.482, 17.734], [1.319, 8.879, 23.24], [3.424, 7.21, 19.172], [0.916, 8.852, 17.728], [0.885, 8.742, 15.703], [10.122, 8.88, 19.551], [2.34, 1.805, 19.398], [7.307, 0.678, 18.094], [8.966, 7.132, 21.231], [0.994, 7.132, 21.42], [6.568, 5.382, 23.238], [7.594, 8.82, 19.232], [7.476, 3.417, 17.432], [5.131, 5.382, 21.709], [6.566, 1.882, 23.24], [3.713, 3.628, 21.226], [3.759, 1.884, 23.189], [4.864, 5.452, 19.515], [8.964, 3.636, 21.229], [2.074, 10.508, 17.446], [6.246, 10.633, 21.421], [6.06, 2.536, 13.599], [2.201, 5.431, 15.852], [9.008, 7.843, 15.697], [10.343, 0.851, 13.338], [1.304, 6.978, 14.452], [0.786, 1.814, 17.294], [3.02, 10.111, 15.402], [9.756, 4.258, 17.17], [5.033, 5.418, 15.844], [5.713, 5.782, 10.596], [6.503, 8.926, 13.705], [4.872, 8.957, 19.592], [4.748, 3.594, 17.656], [2.114, 7.233, 17.616], [9.896, 5.946, 14.543], [1.882, 3.623, 17.687], [4.212, 1.154, 14.117]]}, "run_times": ["melt and quench of 2 cells with the learned potential PET-MAD, 64 runs (161 atoms): 1,942 to 5,912 s each on 4 vCPUs (AMD EPYC, Intel Xeon).", "r²SCAN relaxation, 128 runs (161 atoms): 113 to 760 s each on 16 vCPUs (AMD EPYC, Intel Xeon).", "HSE06 single point, 4 runs (161 atoms): 579 to 783 s each on 16 vCPUs (AMD EPYC, Intel Xeon)."]}